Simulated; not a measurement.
{"formula": "La4YTe5", "space_group": "I4/m", "property": "plasma frequency and Fermi velocity", "method": {"name": "r²SCAN+rVV10", "program": "The DFT code and BoltzTraP2 26.3.1", "known_error": "In our tests on 28 metals, its plasma frequencies missed the measured ones by 13% in the median and were mostly too high, most of all in the magnets Fe and FeSn, at 1.7 and 2.6 times the measured."}, "notes": ["BoltzTraP2 interpolated the bands from 1998 irreducible k-points. The sums over the Fermi surface are at 300 K, without spin–orbit coupling. The plasma frequency is Drude's, unscreened. All electrons are taken to have one mean free path λ, which isn't calculated. Correlations that make electrons heavier are left out."], "structure": {"cell": {"a": 10.11, "c": 6.406}, "sites": [["La", "8h", 0.195, 0.4057, 0], ["Y", "2a", 0, 0, 0], ["Te", "2b", 0, 0, 0.5], ["Te", "8h", 0.1006, 0.712, 0]], "relaxed_in": "r²SCAN+rVV10", "starting_structure": "a calculated one from the Alexandria database"}, "values": {"plasma_frequency_eV": 4.34, "rms_fermi_velocity_1e5_m_per_s": 5.86, "resistivity_times_mean_free_path_1e-16_ohm_m2": 16.5, "lowest_plasma_frequency_eV": 4.18, "highest_plasma_frequency_eV": 4.64, "resistivity_times_mean_free_path_along_best_axis_1e-16_ohm_m2": 14.7, "resistivity_times_mean_free_path_along_worst_axis_1e-16_ohm_m2": 17.5}, "ground_state": {"method": "r²SCAN+rVV10", "program": "dft", "energy_above_hull_meV_per_atom": 13, "magnetic_order": "none"}, "notes_on_the_results": {"notes": ["The plasma frequency is 4.18 eV in the ab plane and 4.64 along c, with a root mean square of 4.34. On their own k-mesh, these sums have 0.69 states per eV and atom at the Fermi level.", "The resistivity times λ is 17.5 × 10⁻¹⁶ Ω m² in the ab plane and 14.7 along c, with a harmonic mean of 16.5."]}, "run_times": {"this_property": ["r²SCAN+rVV10 single point with band energies, 10 runs (10 atoms, 160 k-points): from 13 s (bands at 42 k-points) to 64 s (bands at 999 k-points) on 16 vCPUs (AMD EPYC), summing to 5.5 min.", "BoltzTraP2, band interpolation and Boltzmann transport, 5 runs (10 atoms, 7 bands): from 6 s (42 irreducible k-points) to 26 s (1,998 irreducible k-points) on 4 vCPUs (AMD EPYC), summing to 52 s.", "Together these used 92 vCPU-minutes."]}}